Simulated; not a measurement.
{"material": "amorphous SiO₂/largely crystalline HfO₂ with an oxide layer of 75% La and 25% B", "family": "dipole layers between amorphous silica and largely crystalline hafnia", "design": {"dopant": "B", "codopant": "La", "share": 75}, "added_cations_1e14_per_cm2": {"B": 1.81, "La": 5.44}, "method": "Learned potentials made this structure. NEP89 quenched the two films, and PET-MAD relaxed them, and then, with every mass set to 25 u, melted the middle of the stack at 5000 K, held it at 3200 K for 4.5 ps, cooled it to 1400 K in 9 ps and then to 100 K, and relaxed it. r²SCAN at 500 eV (PAW, Γ point, dipole correction) then relaxed it for up to 12 steps, towards 0.12 eV/Å. Atoms tagged 0 stayed where the potentials put them, and those tagged 2 moved as one body. The undoped stacks' and crystalline oxides' values were calculated beforehand in the DFT code, with the same PAW files. A threshold shift is the vacuum step of a blank, which is the same stack with a layer of HfO₂, less this stack's.", "check_against_measurements": "This method missed its check: for six elements, differences between mean shifts were 0.32 V off, where 0.25 was allowed and predicting no change gives 0.44. That supports a large change's direction, and not its size. The other quantities are unchecked.", "limits": "There is no silicon channel, gate metal or fixed charge, and the layer was put at the interface by hand. The potentials have no explicit long-range electrostatics. PET-MAD's energies favour large dipoles more than r²SCAN's do, so it probably exaggerates differences between layers. The slab's free faces can set its gap. The melt's height is fixed by an assumed volume for each oxide, which the added thickness mostly repeats.", "note": "This is one small glass. Its step scatters from glass to glass by 0.6 to 1.2 V, depending on the layer, so only the mean of many is a prediction. A state's shares are as the DFT code divides it among the atoms, and another division would give other shares.", "zero_of_the_shifts": "The blank only adds HfO₂ to HfO₂, which should shift nothing, yet its vacuum step lies 0.26 ± 0.05 V from that of the stack with no layer, for an unknown cause. So the zero of these shifts is unsure by about that much, and those from the blank were mostly more negative than the measured ones.", "threshold_shift_of_all_cells_V": {"mean": -0.609, "standard_error": 0.068, "cells": 127, "mean_from_the_stack_with_no_layer": -0.345}, "r2SCAN": {"vacuum_step_hafnia_less_silica_eV": -0.982, "slab_gap_eV": 4.516, "highest_filled_state_shares": {"Si": 0.0, "O": 0.96, "Hf": 0.04, "La": 0.0, "B": 0.0}, "lowest_empty_state_shares": {"Si": 0.0, "O": 0.4, "Hf": 0.54, "La": 0.06, "B": 0.0}, "threshold_shift_V": -0.266, "largest_force_left_eV_per_angstrom": 0.716, "dopants": {"B": {"effective_coordination_number": 2.96, "oxygen_bond_angstrom": 1.369, "share_of_its_oxygens_on_Si": 0.0, "share_of_its_oxygens_on_Hf": 0.67}, "La": {"effective_coordination_number": 5.6, "oxygen_bond_angstrom": 2.462, "share_of_its_oxygens_on_Si": 0.46, "share_of_its_oxygens_on_Hf": 0.54}}, "Si_O_Si_bridges": 43, "oxygens_on_one_Si": 10, "O_O_bonds": 0}, "structure_from_the_learned_potentials": {"cell_angstrom": [10.5, 10.5, 29.0], "elements": "Si O O O O O O Si O Si O O Si O Si Si O O O O O O O Si O Si Si Si O Si O O Si O Si O O O Si Si O O O O O O Si Si O O O O O O Si Si O O O O O Si Si O O O O Si O Si O Si Hf O O Hf O O Hf Hf Hf O O Hf O O Hf O O O O O O Hf Hf O O Hf O O O O O O O O Hf O O Hf O O Hf Hf O O Hf O O O O O O Hf O Hf O O O Hf O O O Hf Hf Hf Hf O O O O O Hf Hf La La La O O La O O O La La O O B O B O O O O", "tags": "11101010101011101001100101010110001111101001011000011100110100110100000121111222111222112121221211121112111222122122121122212111121221212121222211111111111111111111", "positions_angstrom": [[6.71, 3.685, 11.391], [1.225, 0.047, 11.221], [4.38, 9.149, 18.084], [4.388, 4.452, 6.004], [2.912, 8.696, 11.859], [7.135, 4.186, 5.937], [0.561, 7.864, 11.821], [8.097, 5.47, 6.312], [5.133, 3.308, 11.166], [2.338, 1.19, 5.748], [6.5, 1.359, 9.743], [5.652, 2.505, 7.381], [6.001, 7.732, 9.517], [7.111, 6.581, 9.756], [0.199, 7.374, 13.357], [0.326, 8.301, 8.373], [8.77, 0.184, 10.43], [5.387, 7.601, 7.981], [7.51, 8.94, 6.915], [7.616, 2.405, 11.835], [9.172, 1.154, 14.361], [2.685, 3.723, 7.716], [7.8, 0.941, 7.505], [1.196, 1.698, 11.194], [9.202, 10.196, 5.359], [4.012, 2.159, 10.909], [0.176, 9.542, 5.691], [4.331, 7.935, 12.189], [9.549, 5.746, 5.611], [10.082, 2.401, 13.841], [8.393, 8.447, 11.787], [5.148, 8.707, 5.72], [6.307, 1.23, 8.153], [0.181, 9.492, 7.305], [1.516, 8.939, 11.056], [4.104, 6.916, 13.408], [9.471, 8.348, 9.28], [6.912, 0.097, 12.196], [7.333, 5.201, 8.994], [5.132, 10.328, 5.976], [9.284, 6.63, 13.517], [1.743, 5.409, 5.776], [5.978, 4.854, 8.218], [2.599, 2.396, 11.687], [0.517, 6.892, 7.583], [3.627, 1.999, 9.337], [5.38, 0.233, 12.751], [0.481, 6.482, 6.009], [0.49, 7.967, 5.223], [2.345, 2.781, 5.29], [3.814, 0.568, 5.43], [6.902, 9.066, 9.687], [1.525, 8.562, 9.467], [1.36, 6.484, 14.076], [2.765, 4.144, 6.146], [6.256, 7.944, 6.651], [7.567, 4.061, 10.069], [5.289, 1.094, 14.069], [8.501, 5.274, 7.888], [4.505, 0.736, 11.501], [6.557, 0.323, 5.313], [7.849, 10.387, 6.244], [7.517, 1.025, 10.996], [7.074, 6.912, 14.834], [1.267, 0.123, 5.118], [1.078, 2.236, 9.615], [5.297, 0.058, 7.602], [2.272, 2.344, 8.461], [1.971, 1.234, 7.332], [5.749, 4.013, 6.827], [7.004, 6.656, 6.032], [8.437, 9.047, 10.315], [9.957, 2.242, 23.446], [7.045, 5.748, 18.2], [7.139, 4.01, 20.235], [0.474, 5.704, 19.72], [7.014, 2.603, 18.086], [3.559, 3.991, 23.873], [2.117, 7.489, 22.351], [4.708, 5.739, 23.439], [3.22, 3.942, 18.397], [8.94, 8.804, 17.017], [7.164, 7.483, 20.187], [9.955, 5.741, 23.455], [5.957, 5.74, 21.854], [5.999, 0.489, 23.82], [0.449, 2.271, 19.649], [1.87, 2.168, 18.171], [8.808, 7.492, 23.882], [1.771, 5.595, 18.189], [8.811, 0.498, 23.881], [1.858, 0.529, 20.23], [8.808, 3.99, 23.876], [4.706, 9.236, 23.445], [0.543, 9.36, 19.778], [0.707, 9.234, 21.87], [6.959, 8.994, 18.117], [7.852, 5.205, 14.044], [3.611, 0.053, 16.425], [0.75, 3.993, 23.819], [4.549, 0.451, 19.89], [4.639, 3.958, 19.885], [9.869, 7.664, 19.699], [3.235, 9.238, 22.057], [9.808, 2.786, 17.826], [2.836, 7.251, 16.42], [3.052, 7.406, 18.469], [8.486, 2.242, 22.057], [0.751, 0.491, 23.819], [7.372, 7.491, 22.348], [1.808, 9.286, 18.24], [3.559, 7.489, 23.872], [9.958, 9.24, 23.456], [5.686, 5.756, 19.757], [8.485, 9.243, 22.07], [3.231, 5.74, 22.056], [8.368, 4.037, 18.571], [0.714, 2.24, 21.864], [1.856, 3.959, 20.128], [7.022, 0.479, 20.231], [0.705, 5.744, 21.868], [3.238, 2.238, 22.063], [6.0, 3.996, 23.82], [5.854, 2.19, 19.71], [3.56, 0.487, 23.876], [5.782, 9.294, 19.791], [4.43, 2.174, 18.073], [9.372, 3.867, 14.056], [9.803, 3.992, 20.048], [7.373, 0.492, 22.353], [4.596, 7.531, 19.94], [8.484, 5.742, 22.066], [5.999, 7.486, 23.815], [8.337, 7.355, 18.464], [7.37, 3.992, 22.348], [3.122, 0.531, 18.473], [4.706, 2.239, 23.452], [7.591, 0.211, 16.486], [5.96, 2.246, 21.869], [9.575, 5.714, 18.078], [0.749, 7.492, 23.829], [5.96, 9.235, 21.862], [2.121, 3.989, 22.347], [2.122, 0.488, 22.349], [2.626, 8.582, 14.689], [5.051, 6.159, 15.69], [5.847, 2.123, 16.002], [6.571, 4.245, 15.334], [0.763, 2.494, 15.001], [1.236, 4.778, 15.724], [5.012, 8.694, 15.793], [10.028, 0.443, 19.16], [3.284, 4.155, 16.323], [10.034, 0.902, 16.51], [8.089, 8.889, 13.921], [0.138, 8.777, 14.228], [4.349, 5.784, 18.156], [4.431, 9.465, 16.694], [0.1, 2.203, 12.278], [7.788, 9.583, 17.172], [1.845, 7.403, 20.16], [6.787, 4.869, 12.458], [4.929, 7.572, 10.728], [5.106, 9.146, 12.994]]}, "structure_after_r2SCAN": {"cell_angstrom": [10.5, 10.5, 29.0], "elements": "Si O O O O O O Si O Si O O Si O Si Si O O O O O O O Si O Si Si Si O Si O O Si O Si O O O Si Si O O O O O O Si Si O O O O O O Si Si O O O O O Si Si O O O O Si O Si O Si Hf O O Hf O O Hf Hf Hf O O Hf O O Hf O O O O O O Hf Hf O O Hf O O O O O O O O Hf O O Hf O O Hf Hf O O Hf O O O O O O Hf O Hf O O O Hf O O O Hf Hf Hf Hf O O O O O Hf Hf La La La O O La O O O La La O O B O B O O O O", "tags": "11101010101011101001100101010110001111101001011000011100110100110100000121111222111222112121221211121112111222122122121122212111121221212121222211111111111111111111", "positions_angstrom": [[6.769, 3.628, 11.367], [1.318, 0.046, 11.179], [4.754, 8.634, 17.714], [4.388, 4.452, 6.004], [2.906, 8.554, 11.795], [7.135, 4.186, 5.937], [0.479, 7.973, 11.823], [8.097, 5.47, 6.312], [5.185, 3.205, 11.248], [2.338, 1.19, 5.748], [6.532, 1.339, 9.74], [5.652, 2.505, 7.381], [6.011, 7.664, 9.482], [7.142, 6.544, 9.762], [0.22, 7.474, 13.383], [0.326, 8.301, 8.373], [8.786, 0.106, 10.438], [5.387, 7.601, 7.981], [7.51, 8.94, 6.915], [7.708, 2.372, 11.809], [9.122, 1.315, 14.302], [2.685, 3.723, 7.716], [7.8, 0.941, 7.505], [1.239, 1.684, 11.15], [9.202, 10.196, 5.359], [4.034, 2.104, 10.883], [0.176, 9.542, 5.691], [4.301, 7.715, 11.974], [9.549, 5.746, 5.611], [10.227, 2.355, 13.753], [8.307, 8.336, 11.752], [5.148, 8.707, 5.72], [6.307, 1.23, 8.153], [0.181, 9.492, 7.305], [1.509, 8.934, 11.033], [4.18, 6.668, 13.167], [9.453, 8.32, 9.258], [6.877, 0.1, 12.157], [7.341, 5.169, 8.989], [5.132, 10.328, 5.976], [9.316, 6.719, 13.574], [1.743, 5.409, 5.776], [5.978, 4.854, 8.218], [2.638, 2.37, 11.676], [0.517, 6.892, 7.583], [3.647, 2.033, 9.312], [5.314, 0.032, 12.538], [0.481, 6.482, 6.009], [0.49, 7.967, 5.223], [2.345, 2.781, 5.29], [3.814, 0.568, 5.43], [6.857, 9.022, 9.701], [1.523, 8.548, 9.452], [1.38, 6.477, 13.947], [2.765, 4.144, 6.146], [6.256, 7.944, 6.651], [7.565, 3.978, 10.005], [5.086, 0.717, 13.918], [8.501, 5.274, 7.888], [4.455, 0.6, 11.315], [6.557, 0.323, 5.313], [7.849, 10.387, 6.244], [7.557, 0.987, 10.98], [7.248, 6.489, 14.965], [1.267, 0.123, 5.118], [1.09, 2.246, 9.597], [5.297, 0.058, 7.602], [2.272, 2.344, 8.461], [1.971, 1.234, 7.332], [5.749, 4.013, 6.827], [7.004, 6.656, 6.032], [8.409, 8.984, 10.311], [10.258, 1.732, 23.057], [7.393, 5.199, 17.855], [7.446, 3.471, 19.852], [0.785, 5.201, 19.355], [7.376, 2.053, 17.712], [3.86, 3.481, 23.483], [2.418, 6.98, 21.962], [5.009, 5.229, 23.049], [3.525, 3.443, 18.004], [9.317, 8.291, 16.701], [7.477, 6.963, 19.795], [10.257, 5.232, 23.065], [6.258, 5.23, 21.464], [6.3, -0.021, 23.431], [0.749, 1.767, 19.249], [2.22, 1.678, 17.825], [9.109, 6.983, 23.492], [2.104, 5.139, 17.84], [9.112, -0.012, 23.491], [2.153, 0.015, 19.849], [9.11, 3.48, 23.487], [5.007, 8.727, 23.055], [0.842, 8.85, 19.393], [1.008, 8.725, 21.48], [7.32, 8.517, 17.775], [8.104, 5.03, 13.979], [3.874, -0.458, 16.13], [1.052, 3.483, 23.43], [4.866, -0.05, 19.528], [4.952, 3.457, 19.479], [10.177, 7.137, 19.305], [3.536, 8.728, 21.668], [10.151, 2.271, 17.495], [3.143, 6.808, 16.09], [3.377, 6.925, 18.147], [8.788, 1.733, 21.668], [1.052, -0.018, 23.43], [7.674, 6.982, 21.958], [2.153, 8.771, 17.886], [3.86, 6.98, 23.482], [10.259, 8.731, 23.067], [6.013, 5.247, 19.371], [8.787, 8.734, 21.68], [3.532, 5.23, 21.666], [8.708, 3.517, 18.202], [1.015, 1.731, 21.474], [2.159, 3.473, 19.736], [7.339, -0.026, 19.844], [1.006, 5.235, 21.478], [3.539, 1.729, 21.673], [6.301, 3.487, 23.43], [6.18, 1.688, 19.321], [3.861, -0.022, 23.486], [6.11, 8.789, 19.415], [4.773, 1.674, 17.676], [9.814, 3.926, 14.036], [10.105, 3.505, 19.698], [7.675, -0.017, 21.963], [4.907, 7.029, 19.594], [8.786, 5.233, 21.677], [6.3, 6.976, 23.426], [8.654, 6.82, 18.07], [7.672, 3.483, 21.958], [3.434, 0.05, 18.142], [5.007, 1.73, 23.062], [7.893, -0.421, 15.994], [6.261, 1.736, 21.479], [9.93, 5.187, 17.651], [1.051, 6.982, 23.44], [6.261, 8.726, 21.473], [2.422, 3.48, 21.957], [2.424, -0.021, 21.959], [2.823, 8.378, 14.522], [5.127, 5.615, 15.334], [6.214, 1.725, 15.645], [6.864, 3.825, 15.023], [1.002, 2.179, 14.748], [1.428, 4.586, 15.459], [5.375, 8.34, 15.387], [10.343, -0.076, 18.761], [3.538, 3.738, 15.957], [10.298, 0.387, 16.031], [7.624, 8.529, 13.84], [0.405, 8.869, 14.265], [4.681, 5.307, 17.781], [4.775, 9.012, 16.358], [0.085, 2.175, 12.157], [8.156, 9.035, 16.816], [2.146, 6.905, 19.803], [6.963, 4.829, 12.403], [4.814, 7.343, 10.51], [5.199, 8.91, 12.651]]}, "run_times": ["melt and quench of 2 cells with the learned potential PET-MAD, 64 runs (164 atoms): 2,073 to 5,187 s each on 4 vCPUs (AMD EPYC, Intel Xeon).", "r²SCAN relaxation, 127 runs (164 atoms): 141 to 1,256 s each on 16 vCPUs (AMD EPYC, Intel Xeon).", "HSE06 single point, 4 runs (164 atoms): 614 to 1,033 s each on 16 vCPUs (Intel Xeon)."]}